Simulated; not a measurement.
{"formula": "Bi2S3", "space_group": "Pnma", "property": "the elastic constants, and the bulk, shear and Young's moduli", "method": {"name": "small strains, starting from the crystal as relaxed in OFR2", "program": "VASP 6.6.1", "run_in": "OFR2", "as_run": ["VASP strained the relaxed crystal, in OFR2."], "by_quantity": ["bulk modulus: OFR2, Hill's mean"], "in_general": "The cell is strained slightly along each independent direction, its atoms are relaxed, and the elastic constants are read from the stresses, in the ground state's own method and magnetic order. The moduli are Hill's means for a dense polycrystal at 0 K. They say how a perfect crystal gives at first, and nothing of when it yields or breaks. Our DFT code, VASP or ABINIT gives the forces and stresses, and our own scripts fit the constants to them. Outside our DFT code they also relax the atoms, and they correct VASP's stress for its cutoff."}, "notes": ["VASP strained the relaxed crystal, in OFR2."], "caution": "Some of these results are doubtful; see the notes after them.", "values": {"bulk_modulus_in_GPa": 33, "shear_modulus_in_GPa": 18, "Young's_modulus_in_GPa": 45}, "structure": {"cell": {"a": 11.336, "b": 3.974, "c": 11.023}, "sites": [["Bi", "4c", 0.0124, 0.25, 0.1741], ["Bi", "4c", 0.339, 0.25, 0.9673], ["S", "4c", 0.0493, 0.25, 0.6293], ["S", "4c", 0.2147, 0.25, 0.3064], ["S", "4c", 0.3777, 0.25, 0.5564]], "relaxed_in": "OFR2", "starting_structure": "a measured one from the Crystallography Open Database"}, "notes_on_the_results": {"notes": ["Elastic constants in GPa (atoms relaxed under strains of about 1%, x along a and y in the plane of a and b): C₁₁ = 36.9, C₁₂ = 21.2, C₁₃ = 16.7, C₂₂ = 90.4, C₂₃ = 27.9, C₃₃ = 66.4, C₄₄ = 31.9, C₅₅ = 22.8, C₆₆ = 6.4.", "A polycrystal, by Hill's mean: bulk modulus 33.2 GPa, shear modulus 17.7 GPa, Young's modulus 45.1 GPa, Poisson's ratio 0.27. The crystal is so anisotropic that the mean is only a rough guide, since Reuss's and Voigt's bounds put the shear modulus between 14.7 and 20.7 GPa."]}, "run_times": {"this_calculation": ["The learned potential PET-OMat, finite-difference Hessian to precondition DFT's relaxation, 7 runs (20 atoms): 10 to 12 s each on 4 vCPUs (Intel Xeon), summing to 77 s.", "VASP, OFR2 relaxation in a fixed cell for the elastic constants, 7 runs (20 atoms, 40 k-points): from 6.0 min (2 steps) to 17 min (3 steps) on 16 vCPUs (AMD EPYC), summing to 82 min.", "Together these used 22 vCPU-hours."]}}